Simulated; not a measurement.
{"formula": "Al2.533Y1.467C3", "space_group": "R-3m", "property": "random alloy", "of": {"alloy": "(Al1-xYx)4C3", "x": 0.367}, "method": {"name": "r²SCAN on a special quasirandom cell of 105 atoms, at 0 K and without the entropy of mixing; the gap is HSE06's without spin–orbit coupling, self-consistent on one k-point, plus what a dense mesh adds in the end members, and with degenerate band edges averaged", "program": "The DFT code, and icet 4.0 for the arrangement", "known_error": "In our tests on 150 semiconductors to which it gave 1 to 4 eV, HSE06 missed the measured gap by 0.3 eV on average, and was up to about 1 eV too narrow in ionic ones."}, "notes": ["The distances are means over each shared site's 1 or 3 nearest atoms in the structure that is given, and leave out any bond that the cell has formed since.", "Y is spread evenly over 2 kinds of site, though real atoms may prefer one.", "Coordinates of k are in the reciprocal axes of the conventional cell."], "caution": "Some of these results are doubtful; see the notes after them.", "structure": {"cell": {"a": 3.57, "c": 27.302}, "sites": [[{"Al": 0.633, "Y": 0.367}, "6c", 0, 0, 0.1267], [{"Al": 0.633, "Y": 0.367}, "6c", 0, 0, 0.2935], ["C", "3a", 0, 0, 0], ["C", "6c", 0, 0, 0.2197]], "relaxed_in": "r²SCAN", "starting_structure": "one between the relaxed Al4C3 and Y4C3, both begun in the structure of Al4C3, which is a measured one from the Crystallography Open Database"}, "values": {"band_gap_eV": 1.26, "band_gap_with_spin_orbit_eV": 1.26, "gap_type": null, "bowing_at_this_x_eV": null, "end_members_gaps_in_this_structure_eV": {"Al4C3": 2.15, "Y4C3": 0.53}, "mixing_energy_meV_per_atom": 82.9, "interaction_parameter_eV_per_shared_site": 0.625, "formation_energy_eV_per_atom": -0.147, "density_g_per_cm3": 3.89, "volume_Å3_per_atom": 14.33, "volume_above_vegards_law_percent": -0.2, "mean_lengths_of_the_given_structures_bonds_Å": {"Al–C": 2.02, "Y–C": 2.38}}, "ground_state": {"method": "r²SCAN", "program": "dft", "energy_above_hull_meV_per_atom": 311}, "notes_on_the_results": {"notes": ["The cell didn't keep the structure that is given, since its atoms moved up to 1.5 Å from their sites, so its values are those of a distorted form.", "The valence top has only 8% of its weight at Γ and the conduction bottom has only 11% of its weight at zone-boundary point k = (0, 0.5, 1), unlike an end member's, so the gap counts as neither direct nor indirect. It may be narrower in a larger cell.", "The bowing has no value, since a band edge is unlike the end members'. Taken as they stand, the gaps would give 3.92 eV.", "That figure is of the gap from Γ to zone-boundary point k = (0, 0.5, 1), which is 2.26 eV in Al4C3 and 2.01 in Y4C3.", "Among measured and predicted phases the hull is of YAl3C3 (P6_3mc) and Y2Al2C3 (R-3m), and lies 228 meV per atom below the end members in this structure, from which the mixing energy is taken.", "The structure is the supercell's average, in Al4C3's symmetry, and the atoms lie up to 1.48 Å from its sites. A learned potential took the relaxation's first steps, and DFT finished it.", "The formation energy is relative to fcc Al, hcp Y (ferromagnetic in r²SCAN, unlike the real metal; the moments lower that metal by about 40 meV per Y atom) and graphite."]}, "run_times": {"this_property": ["r²SCAN single point, 2 runs (7 atoms): 3 s (121 k-points, spin-polarised) and 3 s (578 k-points) on 4 vCPUs (AMD EPYC).", "r²SCAN relaxation (7 atoms, 121 k-points, 5 steps): 3 s on 4 vCPUs (AMD EPYC).", "r²SCAN single point with band energies, 2 runs (7 atoms, 121 k-points): 3 s (bands at 95 k-points) and 9 s (bands at 22 k-points) on 4 vCPUs.", "The learned potential PET-MAD, first guess at the structure, which DFT may not use (7 atoms): 13 s on 4 vCPUs (AMD EPYC).", "r²SCAN single point, 9 runs (7 atoms): from 6 s (100 k-points, spin-polarised) to 16 s (338 k-points) on 4 vCPUs, summing to 93 s.", "r²SCAN relaxation, 3 runs (7 atoms): from 6 s (50 k-points, 7 steps) to 11 s (144 k-points, 6 steps) on 4 vCPUs, summing to 24 s.", "r²SCAN relaxation (105 atoms, 2×2×2 k-mesh, 9 steps): 50 s on 16 vCPUs (AMD EPYC).", "r²SCAN single point with band energies, 4 runs (7 atoms): from 6 s (15 k-points, bands at 5 k-points) to 20 s (169 k-points, bands at 89 k-points) on 4 vCPUs (Intel Xeon), summing to 43 s.", "r²SCAN single point with band energies (105 atoms, 1 k-point, bands at 8 k-points): 43 s on 16 vCPUs (Intel Xeon).", "The learned potential PET-MAD, relaxations of the shaken end members, with the choice of their supercell (105 atoms): 24 s on 4 vCPUs (Intel Xeon).", "HSE06 single point with band energies, 4 runs (7 atoms, bands at 5 k-points): from 7 s (98 k-points) to 10 s (15 k-points) on 16 vCPUs, summing to 36 s.", "icet and the learned potential PET-MAD, search for a special quasirandom structure, and its relaxation to start DFT from (105 atoms): 3.7 min on 4 vCPUs (AMD EPYC).", "r²SCAN+SOC single point with band energies, 2 runs (7 atoms, 15 k-points, bands at 5 k-points): 8 to 15 s each on 4 vCPUs (Intel Xeon).", "HSE06 single point with unfolded bands (105 atoms, 1 k-point, bands at 4 k-points): 11 min on 16 vCPUs (Intel Xeon).", "Together these used 4.1 vCPU-hours.", "Its runs, timed or not, include those on its pure end members."]}}